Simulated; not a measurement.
{"formula": "TiTaCrCo", "space_group": "F-43m", "property": "relaxed structure and formation energy", "method": {"name": "r²SCAN", "program": "dft", "known_error": "On magnetic metals in our tests, it missed measured formation enthalpies by 0.08 eV per atom and volumes by 2% on average. Its competing phases and elements may have used any of our builds. Put on one zero, their energies agreed within 0.13 meV per atom in nine of ten, but about one magnetic run in fifty ended in another state."}, "notes": ["A learned potential took the relaxation's first steps, and DFT finished it. No distortion of lower symmetry was looked for, except any that an order of spins or orbitals brings, so the crystal may be unstable against one.", "The values with spin–orbit coupling rest on a further run, with no atom moved and the spins started along c. All the others leave it out.", "The hull is built from a list of measured and predicted phases of these elements, in the same method. Most of those were relaxed by a learned potential and then loosely by DFT, which in a few left the potential's cell as it was.", "In our tests the cohesive energies of 22 transition metals missed by 0.4 eV per atom on average, and a compound carries its elements' errors in proportion.", "The states at the Fermi level are averaged over about 0.1 eV.", "Our list of phases has no other structure of this formula, so none was compared.", "r²SCAN puts the magnetic metals Cr, Fe and Co too low in energy beside many of their compounds, so one that has been made can seem unstable, most of all where that element is among its competing phases. In our tests, the formation energies of CoSb, Co₂P, Zr₂Co, HfCo₂, FeGe, FeSi and Cr₃Si lay about 0.1 to 0.2 eV per atom above measured ones, but those of Pt's alloys with Cr or Fe (CrPt₃, FePt, FePt₃ and Fe₃Pt) lay about as far below.", "r²SCAN can give a metal moments that are too large, or that the real one lacks, and can choose the wrong order."], "structure": {"cell": {"a": 6.046}, "sites": [["Ti", "4a", 0, 0, 0], ["Ta", "4b", 0.5, 0.5, 0.5], ["Cr", "4c", 0.25, 0.25, 0.25], ["Co", "4d", 0.75, 0.75, 0.75]], "relaxed_in": "r²SCAN", "before_relaxation": {"source": "a calculated one from the Alexandria database", "space_group": "F-43m", "cell": {"a": 6.065}, "sites": [["Ti", "4a", 0, 0, 0], ["Ta", "4b", 0.5, 0.5, 0.5], ["Cr", "4c", 0.25, 0.25, 0.25], ["Co", "4d", 0.75, 0.75, 0.75]]}}, "values": {"formation_energy_eV_per_atom": -0.091, "energy_above_hull_meV_per_atom": 115, "cohesive_energy_eV_per_atom": 5.3, "band_gap_eV": 0.0, "states_at_fermi_level_per_eV_per_atom": 0.37, "unenhanced_sommerfeld_coefficient_mJ_per_K2_per_mol_of_atoms": 0.86, "density_g_per_cm3": 10.21, "volume_Å3_per_atom": 13.81, "magnetic_order": "antiferromagnetic", "kind_of_order_is_decided_in_this_method": true, "net_moment_μB_per_formula_unit": 0.0, "formation_energy_with_spin_orbit_eV_per_atom": -0.097, "band_gap_with_spin_orbit_eV": 0.0, "states_at_fermi_level_with_spin_orbit_per_eV_per_atom": 0.36, "dimensions_of_bonding": 3, "is_polar": false, "nearest_neighbours_Å": {"Ta–Cr": 2.62, "Ti–Co": 2.62, "Ti–Cr": 2.62}, "neighbours": {"Ti": "4 Cr at 2.62 Å, 4 Co at 2.62 Å and 6 Ta at 3.02 Å", "Ta": "4 Cr at 2.62 Å, 4 Co at 2.62 Å and 6 Ti at 3.02 Å", "Cr": "4 Ti at 2.62 Å, 4 Ta at 2.62 Å and 6 Co at 3.02 Å", "Co": "4 Ti at 2.62 Å, 4 Ta at 2.62 Å and 6 Cr at 3.02 Å"}, "lowest_mixture_of_other_formulas": [{"formula": "TiCo", "space_group": "Pm-3m", "share_of_atoms": 0.5, "formation_energy_eV_per_atom": -0.408, "structure_is_from": "the Materials Project"}, {"formula": "Ta", "space_group": "P-42_1m", "share_of_atoms": 0.25, "formation_energy_eV_per_atom": -0.01, "lies_below_the_elements_reference": true, "structure_is_from": "the Materials Project"}, {"formula": "Cr", "share_of_atoms": 0.25}], "energy_above_that_mixture_meV_per_atom": 115}, "notes_on_the_results": {"notes": ["The formation energy is relative to ω-Ti (lower in r²SCAN than its usual form), bcc Ta, antiferromagnetic bcc Cr and ferromagnetic fcc Co (lower in r²SCAN than its usual form)."]}, "run_times": {"relaxation_and_ground_state": ["The learned potential PET-OMat, first guess at the structure, which DFT may not use (4 atoms): 10 s on 4 vCPUs (AMD EPYC).", "r²SCAN single point, 10 runs: from 5 s (4 atoms, 8×8×8 k-mesh, spin-polarised, light settings) to 2.2 min (8 atoms, 768 k-points, spin-polarised) on 4 vCPUs, summing to 4.7 min.", "r²SCAN relaxation, 3 runs (4 atoms, 9×9×9 k-mesh, spin-polarised): from 10 s (5 steps) to 24 s (7 steps) on 4 vCPUs, summing to 52 s.", "r²SCAN relaxation, 3 runs (4 atoms, 16×16×16 k-mesh, spin-polarised): from 22 s to 22 s (both of those: 4 steps) on 16 vCPUs (Intel Xeon), summing to 66 s.", "r²SCAN single point, 2 runs (spin-polarised, light settings): 9 s (4 atoms, 8×8×8 k-mesh) and 41 s (8 atoms, 256 k-points) on 4 vCPUs.", "r²SCAN single point with band energies (8 atoms, 768 k-points, bands at 193 k-points, spin-polarised): 21 s on 16 vCPUs (AMD EPYC).", "r²SCAN single point with density of states (8 atoms, 245 k-points, 1,960-point k-mesh for the density of states, spin-polarised): 30 s on 16 vCPUs (Intel Xeon).", "r²SCAN+SOC single point with density of states (8 atoms, 245 k-points, 1,960-point k-mesh for the density of states): 42 s on 16 vCPUs (Intel Xeon).", "Together these used 69 vCPU-minutes."]}}